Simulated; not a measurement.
{"formula": "Cu5GaSe6", "space_group": "Fmm2", "property": "band gap", "method": {"name": "HSE06, without phonons or spin–orbit coupling", "program": "dft", "known_error": "In our tests HSE06 closed several narrow gaps, of up to 0.3 eV, and an optical one of 0.75 eV. A zero can also be false where the real crystal has a lower symmetry."}, "notes": ["The calculation keeps the crystal's symmetry, so it could miss a gap that needs orbitals or charges to order, or atoms to pair."], "values": {"band_gap_eV": 0.0}, "structure": {"cell": {"a": 7.746, "b": 23.212, "c": 11.042}, "sites": [["Cu", "4a", 0, 0, 0], ["Cu", "4a", 0, 0, 0.4997], ["Cu", "8b", 0.25, 0.25, 0.2416], ["Cu", "8c", 0, 0.1652, 0.4907], ["Cu", "16e", 0.2442, 0.0826, 0.2454], ["Ga", "8c", 0, 0.1663, 0.9924], ["Se", "8c", 0, 0.0811, 0.8667], ["Se", "8c", 0, 0.0812, 0.371], ["Se", "8c", 0, 0.2482, 0.3661], ["Se", "8d", 0.2509, 0, 0.6205], ["Se", "16e", 0.2459, 0.1657, 0.6201]], "relaxed_in": "r²SCAN", "starting_structure": "a guess, made by putting other elements into another crystal's structure, and relaxing or resizing it with learned potentials"}, "ground_state": {"method": "r²SCAN", "program": "dft", "energy_above_hull_meV_per_atom": 3, "band_gap_eV": 0.0, "magnetic_order": "none"}, "run_times": {"this_property": ["HSE06 single point with band energies (24 atoms, 32 k-points, bands at 8 k-points): 2.0 min on 32 vCPUs (Intel Xeon).", "HSE06 single point (24 atoms, 32 k-points): 80 s on 32 vCPUs (Intel Xeon).", "Together these used 1.8 vCPU-hours."]}}